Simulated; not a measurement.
{"formula": "K3NaPt2O6", "space_group": "C2/m", "property": "band gap", "method": {"name": "HSE06, without phonons or spin–orbit coupling, but for the values that name the coupling", "program": "dft", "known_error": "We have no test on such crystals, and in our tests on nine compounds of Pd, Pt or Ir without moments, none an oxide, fluoride or chloride, HSE06 missed the measured gap by 0.3 eV on average, either way."}, "notes": ["If this gap lies between the filled and the empty d levels of Pt, excitations within that shell can absorb light far below it.", "HSE06's band edges were sought on its k-mesh, at points where the ground state's bands lie at or near their edges, and where its own levels pointed to a narrower gap. So a place that symmetry doesn't fix is usually taken from those bands, and is only rough.", "The change that spin–orbit coupling makes to the gap is from HSE06 made self-consistent with it.", "Coordinates of k are in the reciprocal axes of the conventional cell."], "structure": {"cell": {"a": 5.593, "b": 9.688, "c": 6.127, "beta": 107.83}, "sites": [["K", "2a", 0, 0, 0], ["K", "4g", 0, 0.3412, 0], ["Na", "2d", 0, 0.5, 0.5], ["Pt", "4h", 0, 0.1668, 0.5], ["O", "4i", 0.2001, 0, 0.6765], ["O", "8j", 0.2404, 0.3198, 0.6792]], "relaxed_in": "r²SCAN", "starting_structure": "a calculated one from the Open Quantum Materials Database"}, "values": {"band_gap_eV": 3.09, "gap_type": "indirect", "valence_top_at": "zone-boundary point k = (0, 1, 0)", "conduction_bottom_at": "near k = (0.7, 0, −0.3)", "least_direct_gap_eV": 3.24, "least_direct_gap_at": "zone-boundary point k = (0, 1, 0)", "band_gap_with_spin_orbit_eV": 3.09, "least_direct_gap_with_spin_orbit_eV": 3.25}, "ground_state": {"method": "r²SCAN", "program": "dft", "energy_above_hull_meV_per_atom": 15, "band_gap_eV": 1.81, "band_gap_with_spin_orbit_eV": 1.78, "magnetic_order": "none"}, "run_times": {"this_property": ["HSE06 single point with band energies, 2 runs (12 atoms, bands at 3 k-points): 10 s (3×3×3 k-mesh) and 18 s (4×4×4 k-mesh) on 16 vCPUs (Intel Xeon).", "HSE06+SOC single point with band energies (12 atoms, 3×3×3 k-mesh, bands at 3 k-points): 75 s on 16 vCPUs (Intel Xeon).", "Together these used 27 vCPU-minutes."]}}